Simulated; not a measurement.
{"formula": "Ti3V2Ga3", "space_group": "Immm", "property": "a calculation that gave no result", "of": {"calculation": "the spins' linear response", "settings": {"transition": "Néel", "functional": "r2SCAN"}}, "method": {"name": "the spins' linear response, for the crystal as relaxed in r²SCAN", "program": "dft"}, "notes": ["The remaining notes are on the crystal's structure and ground state.", "r²SCAN can give a metal moments that are too large, or that the real one lacks, and can choose the wrong order."], "structure": {"cell": {"a": 3.241, "b": 4.274, "c": 17.581}, "sites": [["Ti", "2a", 0, 0, 0], ["Ti", "4j", 0.5, 0, 0.3765], ["V", "4i", 0, 0, 0.257], ["Ga", "2c", 0.5, 0.5, 0], ["Ga", "4j", 0.5, 0, 0.1405]], "relaxed_in": "r²SCAN", "starting_structure": "a calculated one from the Alexandria database"}, "ground_state": {"method": "r²SCAN", "program": "dft", "energy_above_hull_meV_per_atom": 62, "magnetic_order": "antiferromagnetic"}, "notes_on_the_results": {"notes": ["The calculation in r²SCAN gave no ordering temperature. The response couldn't be completed, as happens where a moment dies on the finer mesh or the state is unstable, so there are no values.", "The remaining notes are on the crystal's structure and ground state.", "The crystal lies 62 meV per atom above another structure of this formula, one built by analogy with a form of Ti₃V₂Si₃, in space group P6_3/mcm."]}, "run_times": {"this_calculation": ["r²SCAN single point (16 atoms, 60 k-points, spin-polarised, light settings): 13 s on 4 vCPUs (Intel Xeon).", "r²SCAN single point with exchange couplings, stopped by an error (16 atoms, 486 k-points, spin-polarised): 5.2 min on 16 vCPUs (AMD EPYC).", "Together these used 84 vCPU-minutes."]}}